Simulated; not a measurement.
{"formula": "LiFePO4", "space_group": "Pnma", "property": "the paramagnet's gap, local moments and mass enhancement, from its d electrons' repulsion", "method": {"name": "DFT+DMFT, starting from the crystal as relaxed in r²SCAN+U (U = 2.5 eV on Fe)", "program": "w2dynamics 1.1.5; Quantum ESPRESSO 7.5; TRIQS 4.0.2", "settings": {"double_counting": "following", "kelvin": 600, "anion_u": true}, "run_in": "PBEsol+DMFT at 600 K", "by_quantity": ["band gap: PBEsol+DMFT at 600 K, paramagnetic"], "in_general": "Dynamical mean-field theory solves open d shells' density–density repulsion by quantum Monte Carlo, without magnetic order, spin–orbit coupling or correlations between atoms. It starts from DFT, with a fixed U lowering anions' p levels. U is from linear response (±0.5 eV), and J 70% of the atom's. Gaps are mostly within 1 eV of measurement (Fe₂O₃'s is nearly doubled), γ within about threefold. Some Mott insulators stay metallic. Its bands are r²SCAN's, or PBEsol's if that loop fails, lets a d count run away or loses a high spin. In our tests its gaps on r²SCAN's and PBEsol's bands differed by up to about 0.8 eV, either way. On r²SCAN's its γ was lower in 9 of 10 metals, typically by 15%, and so further below measurement in 8. On r²SCAN's bands over a third of the high-spin oxides of Mn, Fe and Co didn't settle, and so got no values. On PBEsol's, the fluoride MnF₂'s gap is 2 to 4 eV too narrow. Quantum ESPRESSO gives the bands and U. TRIQS gives the orbitals and lattice sums, and w2dynamics the Monte Carlo, which TRIQS repeats. Our own scripts run the loop, fit the self-energy, and derive gaps, masses and γ.", "caveats": ["A broad band may give none, though it holds many states. The gap is found from a self-energy that is continued from imaginary frequencies, so gaps that differ by under about 0.4 eV may differ only by noise.", "Hund's coupling, the double counting and the use of a U on anions were chosen here to suit measured gaps, masses and heat capacities, perhaps including this crystal's."]}, "structure": {"cell": {"a": 10.317, "b": 6.009, "c": 4.688}, "sites": [["Li", "4a", 0, 0, 0], ["Fe", "4c", 0.2186, 0.25, 0.4716], ["P", "4c", 0.4063, 0.25, 0.9169], ["O", "4c", 0.044, 0.25, 0.7102], ["O", "4c", 0.4051, 0.25, 0.2419], ["O", "8d", 0.1651, 0.5462, 0.2843]], "relaxed_in": "r²SCAN+U (U = 2.5 eV on Fe)", "starting_structure": "a measured one from the Crystallography Open Database"}, "values": {"paramagnet's_state_by_DMFT_(insulator_semimetal_bad_metal_damped_metal_or_Fermi_liquid)": "insulator", "paramagnet's_gap_by_DMFT_in_eV": 4.5, "magnetic_ions'_share_of_the_states_at_the_poorer_edge_of_the_gap_by_DMFT_taken_as_0_if_there_is_no_gap_or_a_wide_band_sets_it_in_%": 91, "mass_enhancement_by_DMFT": null, "electronic_heat_capacity_coefficient_γ_by_DMFT_per_formula_unit_in_mJ/(mol_K²)": null, "paramagnet's_largest_lasting_local_moment_along_one_axis_by_DMFT_in_μB": 3.9, "largest_instantaneous_local_moment_along_one_axis_by_DMFT_in_μB": 3.9}, "notes_on_the_results": {"notes": ["DFT+DMFT of the paramagnet at 600 K, by w2dynamics and TRIQS on Quantum ESPRESSO's PBEsol bands without spin. A fixed U, from linear response in other compounds, acts on the p shells: 8 eV on O and 2 eV on P. The d shells have U from linear response and J at 70% of the free atom's: 7.4 and 0.82 eV for Fe. r²SCAN's bands were tried first, but the loop didn't settle in two runs.", "The paramagnet is an insulator, with a gap of 4.5 eV, where the bands have a gap of 0.2 eV. In their nearest 0.5 eV, the main bodies of states are 95% Fe d on the filled side and 91% Fe d on the empty one. They begin 0.5 eV further apart than the gap's edges, so the few states that set it may be of another kind. Most estimates of the gap, from different parts of the samples, lie between 4.2 and 4.6 eV.", "Fe's d shell holds 6.10 electrons with its share of the bonds (6.43 in the bands), and that number fluctuates by ±0.34. Electrons in each orbital, lowest level first: 1.64; 1.26; 1.11; 1.04; 1.04.", "Fe's moment is 3.90 μB at any instant, as a root mean square along one axis, and 3.88 μB of that lasts rather than being screened. Its d states peak at about −3.9 and +2.9 eV from the middle of the gap. Peaks that lie over 1 eV away are rough, and may merge. A broad band may give none, though it holds many states. The gap is found from a self-energy that is continued from imaginary frequencies, so gaps that differ by under about 0.4 eV may differ only by noise."], "on_the_method": {"caveats": ["In their nearest 0.5 eV, the main bodies of states are 95% Fe d on the filled side and 91% Fe d on the empty one. They begin 0.5 eV further apart than the gap's edges, so the few states that set it may be of another kind."]}}, "run_times": {"this_calculation": ["Quantum ESPRESSO, DFPT@PBEsol linear-response Hubbard U with its ground state (28 atoms, 1 perturbed atom, coarse k- and q-meshes): 15 min on 16 vCPUs (AMD EPYC)."]}}